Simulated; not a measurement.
{"formula": "VGe", "space_group": "P2_13", "property": "optical response and colour of a metal", "method": {"name": "r²SCAN", "program": "dft", "known_error": "In our tests on 21 metals, its reflectance near 633 nm missed the measured one by 4 percentage points in the median, but by 19 to 28 in copper, TiN and AuAl₂, and in an earlier test by 38 in VN."}, "notes": ["The spectrum is that of independent particles, without local fields or spin–orbit coupling. The free electrons' damping isn't calculated, but taken as 0.1 eV. The transitions between bands are smeared by 0.1 eV, and their lifetimes, which would smooth peaks and dips, are left out.", "A reflectance is a flat surface's at normal incidence, and the colour is that of its mirror reflection in daylight. They and ε are means over polarisations. The film is free-standing and has that mean ε, and the sunlight is AM1.5G. The sphere is far smaller than the wavelength, and a value for a range is a mean over photon energy.", "The lowest plasmon is taken as the first energy at which ε₁ rises through zero with an ε₂ under 2, or under 5 if that zero is sharp. The strongest peak of energy loss can lie far higher. Over 8 eV ε₁ often grazes zero, so the plasmon can be many eV wide, and another zero could have counted. Its energy hasn't been tested against measurement."], "structure": {"cell": {"a": 4.842}, "sites": [["V", "4a", 0.1122, 0.1122, 0.1122], ["Ge", "4a", 0.4039, 0.4039, 0.4039]], "relaxed_in": "r²SCAN", "starting_structure": "a calculated one from the Alexandria database"}, "values": {"unscreened_plasma_energy_of_free_electrons_eV": 3.45, "lowest_plasmon_eV": 19.75, "interband_onset_eV": null, "reflectance_percent": {"450 nm": 49, "550 nm": 51, "633 nm": 48, "650 nm": 49}, "permittivity_at_633_nm": {"ε1": 5.7, "ε2": 18}, "interband_ε2": {"0.5 eV": 50, "0.75 eV": 36, "1 eV": 32, "1.25 eV": 28, "1.5 eV": 26, "2 eV": 18, "3 eV": 15, "5 eV": 15}, "colour_CIELAB": {"L*": 76, "a*": -2, "b*": 1, "C*": 2}, "sunlight_absorbed_by_an_opaque_piece_percent": 46, "daylight_through_a_10_nm_film_percent": 22, "absorption_of_a_small_sphere_in_water_um2_per_um3": {"400 to 700 nm": 13, "700 to 1350 nm": 4.9}, "mean_interband_ε2_from_800_to_2500_nm": 32}, "ground_state": {"method": "r²SCAN", "program": "dft", "energy_above_hull_meV_per_atom": 75, "magnetic_order": "none"}, "notes_on_the_results": {"notes": ["The mean ε₁ first rises through zero at 0.68 eV, but with an ε₂ of 41 that is too damped to count as a plasmon. The lowest zero that is sharp, or has little loss, is the plasmon at 19.75 eV.", "Up to 8 eV, the mean ε₂ of the transitions between bands has a local peak of 18 at 5.6 eV. It is already over 1 at 0.3 eV, the lowest energy that is looked at, so no onset is given. A clear window, in which it stays under 1 just above the plasmon, is looked for only where the plasmon lies under 5 eV.", "Between 0.5 and 5 eV, a small sphere of it in water absorbs with its most prominent peak at 3.40 eV, where its cross-section for each volume is 26 μm² per μm³ and ε is 2.1 + 11i. By 5 eV that cross-section has risen further, to 32. The sphere's plasmon needs ε₁ near −3.5 and a small ε₂."]}, "run_times": {"this_property": ["r²SCAN single point with independent-particle optics (8 atoms, 9×9×9 k-mesh, 56 empty bands): 5.5 min on 4 vCPUs (AMD EPYC)."]}}